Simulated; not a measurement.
{"formula": "CsK2SbS4", "space_group": "I-42m", "property": "orbital make-up of the electronic states", "method": {"name": "r²SCAN+rVV10, with Löwdin's projections of the states", "program": "our DFT code", "known_error": "In our tests on 61 crystals, our DFT code and VASP agreed within 0.05 eV on a centre and 1 point on a share nine times in ten, but another choice of orbitals often changes a share by 10 to 60% of itself, and typically moves a centre by 0.1 eV, or by 0.3 for an early metal's d and 0.7 for a metal's p."}, "notes": ["Our DFT code projects the states on free atoms' orbitals, made orthogonal by Löwdin's method, and our own script averages over energy, so counts and shares are approximate.", "A shell's centre is the mean energy of the middle 80% of its filled states, over all its element's atoms, and its marks are the means around their 10% and 90% points. Its count includes its share of the bonds, so a formally empty shell has one too.", "Energies are from the valence-band top, and states are counted down to −17 eV. A shell may have gaps between its marks, so its centre is a mean and needn't be a level. Weight in a distant band can pull a mark far out, and the centre too.", "The shares of the highest filled and the lowest empty state are means over any states that are degenerate with them. Those within 0.3 eV can differ, since a flatter band nearby can outweigh that state.", "The rest of the states lies in shells that aren't named, such as most elements' outer s, or in no orbital, as between the atoms. Most metals' empty p shells aren't projected on, so their neighbours' counts and shares take in part of that weight.", "The empty d shell of Cs isn't projected on, so the other atoms' shares take in part of that weight.", "These states are calculated without spin–orbit coupling, which would split Cs 5p and Sb 5p.", "The remaining notes are on the crystal's structure and ground state.", "The gap in r²SCAN+rVV10 is typically 20 to 30% too narrow, by our tests."], "structure": {"cell": {"a": 7.937, "c": 8.725}, "sites": [["Cs", "2a", 0, 0, 0], ["K", "4d", 0, 0.5, 0.25], ["Sb", "2b", 0, 0, 0.5], ["S", "8i", 0.1747, 0.1747, 0.3534]], "relaxed_in": "r²SCAN+rVV10", "starting_structure": "a calculated one from the Alexandria database"}, "values": {"filled_shells": {"Cs 5p": {"electrons_per_atom": 6.0, "centre_eV": -7.31, "lower_mark_eV": -7.4, "upper_mark_eV": -7.1}, "K 3p": {"electrons_per_atom": 6.0, "centre_eV": -12.57, "lower_mark_eV": -12.7, "upper_mark_eV": -12.3}, "Sb 5s": {"electrons_per_atom": 1.3, "centre_eV": -10.0, "lower_mark_eV": -13.2, "upper_mark_eV": -6.7}, "Sb 5p": {"electrons_per_atom": 2.5, "centre_eV": null, "lower_mark_eV": null, "upper_mark_eV": -2.9}, "S 3p": {"electrons_per_atom": 4.9, "centre_eV": -1.0, "lower_mark_eV": -3.6, "upper_mark_eV": -0.1}}, "shares_within_0.3_eV_of_the_valence_band_top_percent": {"S 3p": 97, "the rest": 3}, "shares_within_0.3_eV_of_the_conduction_band_bottom_percent": {"S 3p": 57, "Sb 5s": 27, "the rest": 15}, "shares_of_the_highest_filled_state_percent": {"S 3p": 98, "the rest": 2}, "shares_of_the_lowest_empty_state_percent": {"S 3p": 58, "Sb 5s": 27, "the rest": 15}}, "ground_state": {"method": "r²SCAN+rVV10", "program": "our DFT code", "energy_above_hull_meV_per_atom": 55, "magnetic_order": "none"}, "notes_on_the_results": {"notes": ["Part of Sb 5p lies far down, among the s bands, which pull its lower mark down to −11.2 eV, and can pull its centre too, which comes out at −5.20 eV, so neither is given as a value.", "The highest energy at which Cs 5p holds most of the states is −7.19 eV, and the next band begins 0.30 eV above that. The highest energy at which K 3p holds most of the states is −12.29 eV, and the next band begins 0.95 eV above that."]}, "run_times": {"this_property": ["Our DFT code, r²SCAN+rVV10 single point with density of states (8 atoms, 5×5×5 k-mesh, 10×10×10 k-mesh for the density of states): 33 s on 16 vCPUs (Intel Xeon)."]}}